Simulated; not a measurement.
{"formula": "YNbIr2Sb2", "space_group": "Pmn2_1", "property": "quasiparticle band gap", "method": {"name": "G₀W₀ from r²SCAN, without phonons or spin–orbit coupling, but for the values that name the coupling", "program": "dft", "known_error": "In our tests on nine compounds of Fe, Co, Ni, Ru or Pt without moments, whose gaps are under 3 eV, G₀W₀ from r²SCAN missed the measured gap by 0.25 eV on average, and was usually too wide."}, "notes": ["For the gap with spin–orbit coupling, each band edge is moved as the coupling moves it in r²SCAN.", "The DFT code gives the quasiparticle levels, and our own scripts extrapolate them in plane waves and k-points and interpolate them onto a denser mesh of k-points.", "Coordinates of k are in the reciprocal axes of the conventional cell."], "caution": "Some of these results are doubtful; see the notes after them.", "values": {"band_gap_eV": 0.93, "gap_type": "indirect", "valence_top_at": "Γ", "conduction_bottom_at": "near k = (0.43, 0, 0)", "least_direct_gap_eV": 1.43, "least_direct_gap_at": "Γ", "numerical_error_eV": 0.07, "quasiparticle_weight_at_valence_top": 0.77, "quasiparticle_weight_at_conduction_bottom": 0.75, "gap_between_the_same_states_in_r²SCAN_eV": 0.79, "gap_between_the_same_states_with_bare_exchange_eV": 6.4, "band_gap_with_spin_orbit_eV": 0.83, "least_direct_gap_with_spin_orbit_eV": 1.35}, "structure": {"cell": {"a": 4.496, "b": 9.027, "c": 6.358}, "sites": [["Y", "2a", 0, 0.1243, 0], ["Nb", "2a", 0, 0.6198, 0.0139], ["Ir", "2a", 0, 0.3901, 0.2745], ["Ir", "2a", 0, 0.8498, 0.2322], ["Sb", "2a", 0, 0.1281, 0.4955], ["Sb", "2a", 0, 0.6262, 0.5212]], "relaxed_in": "r²SCAN", "starting_structure": "a calculated one from the Open Quantum Materials Database"}, "ground_state": {"method": "r²SCAN", "program": "dft", "energy_above_hull_meV_per_atom": 0, "band_gap_eV": 0.79, "band_gap_with_spin_orbit_eV": 0.69, "magnetic_order": "none"}, "notes_on_the_results": {"notes": ["Those differ slightly, which adds to the error of any difference between the runs, and can by itself fail a check.", "On 54 k-points, with the screening and the empty bands cut off at 100 eV, G₀W₀'s gap is an unconverged 1.03 eV. Extrapolating the mesh, from 24 and 54 points, changes that by −0.04 eV. Extrapolating the basis, by runs with harder PAW files and cutoffs of up to 260 eV on a coarser mesh, and by a remainder that is fitted to higher cutoffs in small cells, changes it by −0.06 eV. An edge lies between the mesh's points, where the correction is interpolated. The numerical error is about ±0.07 eV, mostly from the basis."]}, "run_times": {"this_property": ["G₀W₀@r²SCAN quasiparticle energies with their ground state, 2 runs (12 atoms, 674 bands, 100 eV screening cutoff): 63 s (54 k-points) and 94 s (24 k-points) on 16 vCPUs.", "G₀W₀@r²SCAN quasiparticle energies with their ground state (12 atoms, 2 k-points, 674 bands, 100 eV screening cutoff): 9 s on 4 vCPUs (Intel Xeon).", "G₀W₀@r²SCAN quasiparticle energies with their ground state, 2 runs (12 atoms, 2 k-points): 2.9 min (758 bands, 105 eV screening cutoff) and 5.3 min (1,370 bands, 165 eV screening cutoff) on 4 vCPUs (Intel Xeon).", "G₀W₀@r²SCAN quasiparticle energies with their ground state (12 atoms, 2 k-points, 2,585 bands, 260 eV screening cutoff): 4.6 min on 16 vCPUs (AMD EPYC).", "r²SCAN single point with band energies, 2 runs (12 atoms, 96 k-points): 21 s (bands at 1 k-point) and 36 s (bands at 19 k-points) on 4 vCPUs (Intel Xeon).", "r²SCAN+SOC single point with band energies (12 atoms, 60 k-points, with a search for the band edges over many further k-points): 29 s on 16 vCPUs (Intel Xeon).", "Together these used 2.7 vCPU-hours."]}}